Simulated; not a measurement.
{"formula": "MnGa2F6", "space_group": "C2/c", "property": "lattice thermal conductivity", "of": {"temperature_K": 300}, "method": {"name": "the phonons' Boltzmann equation by relaxation times, with three-phonon and isotope scattering but none by spins, and wave-like tunnelling between branches, on forces from r²SCAN+U", "program": "The DFT code and phono3py 4.13, with our own scripts for the force constants", "known_error": "In our tests near 300 K, some in PBEsol, crystals that were too anharmonic for this method or had imaginary modes came out at 0.3 to 4 times the measured value."}, "notes": ["The crystal is taken as perfectly ordered, and any mixing of its elements on one kind of site, as in a solid solution, would usually lower the conductivity, and greatly if their masses differ widely.", "The forces are those of the antiferromagnetic state that was calculated, at 0 K. Heat that the spins carry is left out, and so is their scattering of phonons. That scattering would lower the lattice's part, above all where the spins are disordered. In our test at 300 K, MnF₂, MnO and MnTe, and NiO and Fe₂O₃ with a U, came out at 0.7 to 1.4 times their measured conductivities, but Cr₂O₃ at 3.4 times.", "An element's sites are numbered in the order in which the structure lists them.", "Wavevectors q are in the reciprocal axes of the conventional cell.", "The remaining notes are on the crystal's structure and ground state.", "In our tests on five chlorides and bromides, the gap in r²SCAN with a U was up to 1.5 eV too narrow. We have tested no fluoride, whose gap may be several eV too narrow.", "r²SCAN+U can choose the wrong magnetic order, or give one to a crystal that really has none."], "caution": "Some of these results are doubtful; see the notes after them.", "structure": {"cell": {"a": 10.929, "b": 7.982, "c": 6.862, "beta": 116.13}, "sites": [["Mn", "4e", 0, 0.2355, 0.25], ["Ga", "8f", 0.2125, 0.1708, 0.8358], ["F", "8f", 0.0713, 0.2527, 0.5903], ["F", "8f", 0.1428, 0.0415, 0.3032], ["F", "8f", 0.1608, 0.3851, 0.2614]], "relaxed_in": "r²SCAN+U (U = 1.7 eV on Mn)", "starting_structure": "a calculated one from the Alexandria database"}, "values": {"conductivity_W_per_m_K": null}, "ground_state": {"method": "r²SCAN+U", "program": "dft", "energy_above_hull_meV_per_atom": 30, "magnetic_order": "antiferromagnetic"}, "notes_on_the_results": {"notes": ["The conductivity isn't settled, since the fitted force constants give imaginary phonons, among them one of 9i cm⁻¹ at q = (0, 0, 1/6) (in the Brillouin zone of C2/c), with 64% of its kinetic energy on F (27% on F2 and 19% on F3) and 27% on Ga, which may be the fit's error or a real instability.", "With the imaginary modes simply left out, phono3py gives 1.1 W/(m K) at 300 K, as a mean over directions, with principal values from 0.81 to 1.4. That is by relaxation times and tunnelling, and without four-phonon scattering. It may be far off, and counts as no value. In our test in DFT, five real crystals with modes of up to 110i cm⁻¹ came out at 0.3 to 1.9 times their measured conductivities.", "In its harmonic spectrum, by frozen waves, a mode at Γ or on the zone's boundary is too soft, beside the calculation's noise, to be sure of its frequency or that it's real."]}, "run_times": {"this_property": ["Drawing of randomly displaced supercells: 3 s on 4 vCPUs (AMD EPYC).", "r²SCAN+U single point, 44 runs (spin-polarised): from 16 s (108 atoms, 2 k-points) to 2.4 min (180 atoms, 6 k-points) on 16 vCPUs (AMD EPYC), summing to 34 min.", "PBEsol+U single point, 2 runs (36 atoms, spin-polarised): 18 s (24 k-points) and 18 s (72 k-points) on 16 vCPUs (AMD EPYC).", "PBEsol+U relaxation (36 atoms, 24 k-points, spin-polarised, 6 steps): 25 s on 16 vCPUs (AMD EPYC).", "PBEsol+U single point with band energies, 2 runs (36 atoms, 72 k-points, spin-polarised): 30 s (bands at 25 k-points) and 43 s (bands at 53 k-points) on 16 vCPUs (AMD EPYC).", "PBEsol+U DFPT permittivity and Born charges with their ground state (36 atoms, 24 k-points, further k-points of its own for the field's response, spin-polarised): 72 s on 16 vCPUs (AMD EPYC).", "phono3py, harmonic phonons, after a fit of force constants to given forces (18 atoms, 350 q-points): 2.0 min on 16 vCPUs (AMD EPYC).", "phono3py, phonon Boltzmann transport by relaxation times with three-phonon scattering, after a fit of force constants to given forces (18 atoms, 350 q-points): 3.6 min on 16 vCPUs (Intel Xeon).", "Together these used 12 vCPU-hours."]}}